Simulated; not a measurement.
{"formula": "NaTi2(P2O7)2", "space_group": "P1", "property": "magnetic ordering temperature, exchange couplings and magnons", "method": {"name": "r²SCAN+U (U = 1.4 eV on Ti) fit to collinear orders' energies, with a classical Monte Carlo", "program": "The DFT code and UppASD 6.0.2", "known_error": "On oxides and fluorides with a U it was mostly too low, and came within a quarter of the measured ordering temperature for 7 of 9 in our first test but only 1 of 11 in a second, where it gave 0.1 to 2 times the measured one, and it was far too high for a ferromagnetic iodide."}, "notes": ["These values belong to the calculated collinear order, which may well not be the real one, and another order would have others.", "The couplings are from the energies of collinear orders, with the relaxed crystal held. 14 runs were made, in cells of up to 42 atoms. The k-meshes have 36 to 48 points.", "The model leaves out anisotropy, which can hold a collinear order against a small gain.", "The Curie–Weiss temperature is much rougher than an ordering temperature, and can have the wrong sign where couplings compete.", "A coupling's neighbours are the number of such pairs that an atom of its first site has, on average.", "With the same couplings, quantum spins S would have mean-field and Curie–Weiss temperatures (S + 1)/S times as large as these classical ones.", "With a U the couplings and magnons may still be too strong. Classical spins order too low, which can hide that in the temperature.", "An element's sites are numbered as they come in the structure.", "The remaining notes are on the crystal's structure and ground state.", "r²SCAN+U can choose the wrong magnetic order, or give one to a crystal that really has none.", "A U can give moments to a compound with one d electron that really has none, as it does the metal SrVO₃, and VO₂, whose ions really pair."], "caution": "Some of these results are doubtful; see the notes after them.", "values": {"curie_temperature_K": null, "mean_field_temperature_K": null, "curie_weiss_temperature_K": -0.37, "model_keeps_the_order": false, "magnon_bandwidth_meV": null, "mean_spins_with_what_they_induce_μB": {"Ti2": 1.0}, "chief_couplings": [{"pair": "Ti2–Ti2", "distance_Å": 4.88, "neighbours": 2, "J_meV": -0.05}, {"pair": "Ti2–Ti2", "distance_Å": 6.92, "neighbours": 2, "J_meV": 0.0}, {"pair": "Ti2–Ti2", "distance_Å": 7.35, "neighbours": 2, "J_meV": 0.0}]}, "structure": {"cell": {"a": 4.885, "b": 6.916, "c": 8.134, "alpha": 90.68, "beta": 94.17, "gamma": 105.15}, "sites": [["Na", "1a", -0.0942, 0.0102, -0.026], ["Ti", "1a", 0.0663, 0.0063, 0.4898], ["Ti", "1a", 0.5605, 0.5031, 0.9918], ["P", "1a", 0.0597, 0.3801, 0.2351], ["P", "1a", 0.0657, 0.6355, 0.7478], ["P", "1a", 0.4463, 0.7729, 0.2937], ["P", "1a", 0.6861, 0.2437, 0.6863], ["O", "1a", 0.1545, 0.8103, 0.6347], ["O", "1a", 0.2047, 0.3225, 0.0905], ["O", "1a", 0.2426, 0.9049, 0.3092], ["O", "1a", 0.2831, 0.5517, 0.3445], ["O", "1a", 0.3156, 0.5563, 0.8035], ["O", "1a", 0.4298, 0.1868, 0.562], ["O", "1a", 0.5275, 0.7634, 0.118], ["O", "1a", 0.6167, 0.2531, 0.8645], ["O", "1a", 0.6997, 0.8293, 0.4207], ["O", "1a", 0.8065, 0.4576, 0.1828], ["O", "1a", 0.849, 0.4636, 0.6338], ["O", "1a", 0.8864, 0.108, 0.6739], ["O", "1a", 0.9085, 0.6888, 0.8885], ["O", "1a", 0.9749, 0.2054, 0.349]], "relaxed_in": "r²SCAN+U (U = 1.4 eV on Ti)", "starting_structure": "a calculated one from the Materials Project"}, "ground_state": {"method": "r²SCAN+U", "program": "dft", "energy_above_hull_meV_per_atom": 0, "magnetic_order": "ferromagnetic", "kind_of_order_is_decided_in_this_method": false}, "notes_on_the_results": {"notes": ["They are fitted to E = −Σ J e·e over pairs of unit vectors, so a positive J favours parallel spins. There are 5 couplings, out to 9.2 Å, which take in those of longer bonds. Of the couplings, 2 are too small to tell from none, and taken as none. The fit misses the energies by 0.00 meV per spin, where those energies span 0.10 meV per spin. One of the orders lies 0.10 meV per spin below the calculated order.", "All of one atom's couplings add up to: Ti2 −0.09 meV.", "Cooled in UppASD, the model ends in a spiral or canted state, 0.10 meV per spin below this order. In that state the Ti2–Ti2 pairs at 4.88 Å that are parallel in this order have a mean cosine of −1.00, and the Ti2–Ti2 pairs at 7.35 Å that are parallel in this order have a mean cosine of −1.00.", "In a classical Monte Carlo (UppASD) the cooled state orders at 0.11 K, against 0.41 K in mean field. Since that state isn't the collinear order that was calculated, neither of its temperatures is given as a value. In one direction its order has next to no stiffness, since its layers or chains are hardly coupled or since couplings cancel, and a lone layer or chain of such spins never quite orders. So the Monte Carlo's figure is only an estimate: the temperature at which the order spreads across the finite sample that was simulated, or across one of its layers. Whether and where the real crystal orders would depend on its anisotropy and on quantum fluctuations, which are left out.", "The remaining notes are on the crystal's structure and ground state.", "The crystal's relaxation moved far from the starting structure.", "The magnetic order is undecided, since the lowest states are too close to rank with confidence.", "The gap depends on the order: in r²SCAN+U and on the same k-points, another state, with opposed spins and no net moment, has a gap that is 0.06 eV wider."]}, "run_times": {"this_property": ["r²SCAN+U single point, 14 runs (42 atoms, spin-polarised): from 52 s (36 k-points) to 2.0 min (45 k-points) on 16 vCPUs (Intel Xeon), summing to 18 min.", "UppASD, classical Heisenberg Monte Carlo temperature scan with the model's ground state (1 spin and 3 couplings per cell, supercells of some thousands of spins): 26 s on 16 vCPUs (AMD EPYC).", "Together these used 5.0 vCPU-hours."]}}